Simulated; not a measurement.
{"formula": "HfZrCoIr", "space_group": "F-43m", "property": "relaxed structure and formation energy", "method": {"name": "r²SCAN", "program": "dft", "known_error": "On magnetic metals in our tests, it missed measured formation enthalpies by 0.08 eV per atom and volumes by 2% on average. Its competing phases and elements may have used any of our builds. Put on one zero, their energies agreed within 0.13 meV per atom in nine of ten, but about one magnetic run in fifty ended in another state."}, "notes": ["A learned potential took the relaxation's first steps, and DFT finished it. No distortion of lower symmetry was looked for, except any that an order of spins or orbitals brings, so the crystal may be unstable against one.", "The values with spin–orbit coupling rest on a further run, with no atom moved and the spins started along c. All the others leave it out.", "The hull is built from a list of measured and predicted phases of these elements, in the same method. Most of those were relaxed by a learned potential and then loosely by DFT, which in a few left the potential's cell as it was.", "In our tests the cohesive energies of 22 transition metals missed by 0.4 eV per atom on average, and a compound carries its elements' errors in proportion.", "The states at the Fermi level are averaged over about 0.1 eV.", "Our list of phases has no other structure of this formula, so none was compared.", "r²SCAN puts the magnetic metals Cr, Fe and Co too low in energy beside many of their compounds, so one that has been made can seem unstable, most of all where that element is among its competing phases. In our tests, the formation energies of CoSb, Co₂P, Zr₂Co, HfCo₂, FeGe, FeSi and Cr₃Si lay about 0.1 to 0.2 eV per atom above measured ones, but those of Pt's alloys with Cr or Fe (CrPt₃, FePt, FePt₃ and Fe₃Pt) lay about as far below.", "r²SCAN can give a metal moments that are too large, or that the real one lacks, and can choose the wrong order."], "caution": "Some of these results are doubtful; see the notes after them.", "values": {"formation_energy_eV_per_atom": -0.694, "energy_above_hull_meV_per_atom": 7, "cohesive_energy_eV_per_atom": 6.67, "band_gap_eV": 0.0, "states_at_fermi_level_per_eV_per_atom": 0.47, "unenhanced_sommerfeld_coefficient_mJ_per_K2_per_mol_of_atoms": 1.11, "density_g_per_cm3": 12.66, "volume_Å3_per_atom": 17.08, "magnetic_order": "ferromagnetic", "kind_of_order_is_decided_in_this_method": false, "net_moment_μB_per_formula_unit": 1.75, "formation_energy_with_spin_orbit_eV_per_atom": -0.701, "band_gap_with_spin_orbit_eV": 0.0, "states_at_fermi_level_with_spin_orbit_per_eV_per_atom": 0.47, "dimensions_of_bonding": 3, "is_polar": false, "nearest_neighbours_Å": {"Hf–Co": 2.81, "Hf–Ir": 2.81, "Zr–Co": 2.81}, "neighbours": {"Hf": "4 Co at 2.81 Å, 4 Ir at 2.81 Å and 6 Zr at 3.24 Å", "Zr": "4 Co at 2.81 Å, 4 Ir at 2.81 Å and 6 Hf at 3.24 Å", "Co": "4 Zr at 2.81 Å, 4 Hf at 2.81 Å and 6 Ir at 3.24 Å", "Ir": "4 Hf at 2.81 Å, 4 Zr at 2.81 Å and 6 Co at 3.24 Å"}, "lowest_mixture_of_other_formulas": [{"formula": "HfZrIr2", "space_group": "Cmcm", "share_of_atoms": 0.5, "formation_energy_eV_per_atom": -1.036, "structure_is_from": "OQMD"}, {"formula": "HfCo", "space_group": "Pm-3m", "share_of_atoms": 0.25, "formation_energy_eV_per_atom": -0.412, "structure_is_from": "the Materials Project"}, {"formula": "ZrCo", "space_group": "Pm-3m", "share_of_atoms": 0.25, "formation_energy_eV_per_atom": -0.318, "structure_is_from": "the Materials Project"}], "energy_above_that_mixture_meV_per_atom": 7}, "structure": {"cell": {"a": 6.49}, "sites": [["Hf", "4a", 0, 0, 0], ["Zr", "4b", 0.5, 0.5, 0.5], ["Co", "4c", 0.25, 0.25, 0.25], ["Ir", "4d", 0.75, 0.75, 0.75]], "relaxed_in": "r²SCAN", "before_relaxation": {"source": "a calculated one from the Alexandria database", "space_group": "F-43m", "cell": {"a": 6.491}, "sites": [["Hf", "4a", 0, 0, 0], ["Zr", "4b", 0.5, 0.5, 0.5], ["Co", "4c", 0.25, 0.25, 0.25], ["Ir", "4d", 0.75, 0.75, 0.75]]}}, "notes_on_the_results": {"notes": ["The formation energy is relative to hcp Hf, ω-Zr (lower in r²SCAN than its usual form), ferromagnetic fcc Co (lower in r²SCAN than its usual form) and fcc Ir.", "The magnetic order is undecided, since the lowest states are too close to rank with confidence."]}, "run_times": {"relaxation_and_ground_state": ["The learned potential PET-OMat, first guess at the structure, which DFT may not use (4 atoms): 7 s on 4 vCPUs (Intel Xeon).", "r²SCAN single point, 7 runs: from 5 s (4 atoms, 8×8×8 k-mesh, light settings) to 33 s (16 atoms, 128 k-points, spin-polarised, light settings) on 4 vCPUs (AMD EPYC), summing to 2.0 min.", "r²SCAN single point, 4 runs (spin-polarised): from 23 s (16 atoms, 128 k-points, light settings) to 98 s (16 atoms, 864 k-points) on 16 vCPUs (AMD EPYC), summing to 3.2 min.", "r²SCAN relaxation (4 atoms, 8×8×8 k-mesh, spin-polarised, 5 steps): 16 s on 4 vCPUs (AMD EPYC).", "r²SCAN relaxation, 7 runs (spin-polarised): from 15 s (4 atoms, 3,456 k-points, 4 steps) to 2.8 min (16 atoms, 864 k-points, 4 steps) on 16 vCPUs (AMD EPYC), summing to 6.5 min.", "r²SCAN single point with band energies (4 atoms, 3,456 k-points, bands at 108 k-points, spin-polarised): 41 s on 4 vCPUs (AMD EPYC).", "r²SCAN single point with density of states (4 atoms, 2,000 k-points, spin-polarised): 21 s on 4 vCPUs (AMD EPYC).", "r²SCAN+SOC single point with density of states (4 atoms, 2,000 k-points): 45 s on 16 vCPUs (AMD EPYC).", "Together these used 3.0 vCPU-hours."]}}